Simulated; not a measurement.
{"formula": "CsTl2AcBr6", "space_group": "R3", "property": "relaxed structure and formation energy", "method": {"name": "r²SCAN+rVV10", "program": "our DFT code", "known_error": "On compounds with a large volume per atom in our tests, it missed measured formation enthalpies by 0.06 eV per atom and volumes by 1.7% on average."}, "notes": ["A learned potential took the relaxation's first steps, and DFT finished it. No distortion of lower symmetry was looked for, except any that an order of spins or orbitals brings, so the crystal may be unstable against one.", "The values with spin–orbit coupling rest on a further run, with no atom moved. All the others leave it out. In our tests on six compounds, our DFT code and VASP differed by 0.01 eV per atom on average in the coupling's effect on the formation energy.", "The hull is built from a list of measured and predicted phases of these elements, in the same method. Most of those were relaxed by a learned potential and then loosely by DFT, which in a few left the potential's cell as it was.", "Without spin–orbit coupling, which lowers free atoms of Tl, Pb, Bi and Po, the cohesive energy is too high.", "A label such as Tl1 counts that element's sites, in the structure's order.", "The formation energy is relative to bcc Cs, hcp Tl, fcc Ac and solid Br₂.", "Our list of phases has no other structure of this formula, so none was compared.", "Actinium has no stable isotope, so this crystal is radioactive.", "Without spin–orbit coupling, the gap in r²SCAN+rVV10 of a halide of Tl or Pb is typically about 10% too narrow.", "With spin–orbit coupling a gap in r²SCAN+rVV10 is usually too narrow, so it needn't be nearer the real one than the gap without."], "caution": "Some of these results are doubtful; see the notes after them.", "values": {"formation_energy_eV_per_atom": -1.672, "energy_above_hull_meV_per_atom": 90, "cohesive_energy_eV_per_atom": 3.49, "band_gap_eV": 4.13, "gap_is_direct": false, "least_direct_gap_eV": 4.38, "density_g_per_cm3": 4.9, "volume_Å3_per_atom": 42.29, "magnetic_order": "none", "formation_energy_with_spin_orbit_eV_per_atom": -1.635, "band_gap_with_spin_orbit_eV": 3.66, "least_direct_gap_with_spin_orbit_eV": 3.77, "dimensions_of_bonding": 3, "is_polar": true, "nearest_neighbours_Å": {"Ac–Br": 3.03, "Tl–Br": 3.24, "Cs–Br": 3.5}, "neighbours": {"Cs": "6 Br (3 at 3.50 and 3 at 3.65 Å)", "Tl1": "6 Br (3 at 3.24 and 3 at 3.34 Å) [TlBr₆ octahedron, angles 75 to 100°]", "Tl2": "6 Br (3 at 3.28 and 3 at 3.32 Å)", "Ac": "6 Br (3 at 3.03 and 3 at 3.06 Å) [AcBr₆ octahedron, angles 81 to 99°]", "Br1": "1 Ac at 3.03 Å, 2 Tl at 3.32 and 3.34 Å and 1 Cs at 3.65 Å", "Br2": "1 Ac at 3.06 Å, 2 Tl at 3.24 and 3.28 Å and 1 Cs at 3.50 Å"}, "lowest_mixture_of_other_formulas": [{"formula": "TlBr", "space_group": "Pm-3m", "share_of_atoms": 0.4, "formation_energy_eV_per_atom": -0.954, "structure_is_from": "the Materials Project"}, {"formula": "Cs2AcBr5", "space_group": "Pnma", "share_of_atoms": 0.4, "formation_energy_eV_per_atom": -2.255, "structure_is_by_analogy": true}, {"formula": "AcBr3", "space_group": "P6_3/m", "share_of_atoms": 0.2, "formation_energy_eV_per_atom": -2.394, "structure_is_from": "the Materials Project"}], "energy_above_that_mixture_meV_per_atom": 90}, "structure": {"cell": {"a": 8.459, "c": 20.473}, "sites": [["Cs", "3a", 0, 0, 0], ["Tl", "3a", 0, 0, 0.219], ["Tl", "3a", 0, 0, 0.7399], ["Ac", "3a", 0, 0, 0.5266], ["Br", "9b", 0.0429, 0.7071, 0.1211], ["Br", "9b", 0.0882, 0.3758, 0.292]], "relaxed_in": "r²SCAN+rVV10", "before_relaxation": {"source": "a calculated one from the Alexandria database", "space_group": "R3", "cell": {"a": 8.474, "c": 22.392}, "sites": [["Cs", "3a", 0, 0, 0], ["Tl", "3a", 0, 0, 0.2026], ["Tl", "3a", 0, 0, 0.7137], ["Ac", "3a", 0, 0, 0.5144], ["Br", "9b", 0.0348, 0.6896, 0.1124], ["Br", "9b", 0.0767, 0.3776, 0.2705]]}}, "notes_on_the_results": {"notes": ["The crystal's relaxation moved far from the starting structure.", "Through its 6 Br, Tl1 shares edges with 3 Ac, and corners with 6 Tl (Tl–Br–Tl 118 to 144°). Through its 6 Br, Tl2 shares a face with 1 Ac, and corners with 6 Tl (Tl–Br–Tl 118 to 144°) and 3 Ac. Through its 6 Br, Ac shares a face with 1 Tl, edges with 3 Tl, and corners with 3 Tl. That count leaves out Cs.", "No moments survive from a start with parallel spins.", "The band gap is indirect, from Γ to a point near k = (0.47, −0.32, 0.85). The least direct gap lies at a point near k = (0.07, 0.02, 0). Here k is in the reciprocal axes of the conventional cell."]}, "run_times": {"relaxation_and_ground_state": ["The learned potential PET-MAD, first guess at the structure, which DFT may not use (10 atoms): 14 s on 4 vCPUs (AMD EPYC).", "Our DFT code, r²SCAN+rVV10 single point, 2 runs (10 atoms): 48 s (16 k-points) and 2.1 min (3×3×3 k-mesh, spin-polarised) on 4 vCPUs (Intel Xeon).", "Our DFT code, r²SCAN+rVV10 relaxation, 3 runs (10 atoms): from 20 s (3×3×3 k-mesh, 2 steps) to 2.6 min (3×3×3 k-mesh, 15 steps) on 16 vCPUs (Intel Xeon), summing to 3.6 min.", "Our DFT code, r²SCAN+rVV10 single point with band energies, 4 runs (10 atoms, 3×3×3 k-mesh): from 30 s (bands at 45 k-points) to 43 s (bands at 48 k-points) on 16 vCPUs (Intel Xeon), summing to 2.4 min.", "Our DFT code, r²SCAN+rVV10+SOC single point with band energies, 2 runs (10 atoms, 16 k-points): 64 s (bands at 12 k-points) and 7.0 min (with a search for the band edges over many further k-points) on 16 vCPUs (Intel Xeon).", "Together these used 3.9 vCPU-hours."]}}